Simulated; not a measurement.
{"formula": "LiRh2Ge", "space_group": "Fm-3m", "property": "orbital make-up of the electronic states", "method": {"name": "r²SCAN, with Löwdin's projections of the states", "program": "our DFT code", "known_error": "In our tests on 61 crystals, our DFT code and VASP agreed within 0.05 eV on a centre and 1 point on a share nine times in ten, but another choice of orbitals often changes a share by 10 to 60% of itself, and typically moves a centre by 0.1 eV, or by 0.3 for an early metal's d and 0.7 for a metal's p."}, "notes": ["Our DFT code projects the states on free atoms' orbitals, made orthogonal by Löwdin's method, and our own script averages over energy, so counts and shares are approximate.", "A shell's centre is the mean energy of the middle 80% of its filled states, over all its element's atoms, and its marks are the means around their 10% and 90% points. Its count includes its share of the bonds, so a formally empty shell has one too.", "Energies are from the Fermi level, and states are counted down to −12 eV, or −17 for Ge 4s and Ge 4p. A shell may have gaps between its marks, so its centre is a mean and needn't be a level. Weight in a distant band can pull a mark far out, and the centre too.", "Densities of states are of both spins, and are converged to about 5%, except beside narrow peaks and in dips. Those at the Fermi level are averaged over about 0.1 eV, so beside a steep edge they take in its tail.", "The rest of the states lies in shells that aren't named, such as most elements' outer s, or in no orbital, as between the atoms. Most metals' empty p shells aren't projected on, so their neighbours' counts and shares take in part of that weight."], "values": {"filled_shells": {"Rh 4d": {"electrons_per_atom": 8.5, "centre_eV": -2.46, "lower_mark_eV": -4.7, "upper_mark_eV": -0.9}, "Ge 4s": {"electrons_per_atom": 1.3, "centre_eV": -9.64, "lower_mark_eV": -10.4, "upper_mark_eV": -5.3}, "Ge 4p": {"electrons_per_atom": 2.8, "centre_eV": -4.17, "lower_mark_eV": -5.6, "upper_mark_eV": -1.4}}, "states_at_the_fermi_level_per_eV_per_atom": 0.25, "mean_states_per_eV_per_atom_in_ranges_from_the_fermi_level": {"−1.5 to 0 eV": 0.9, "−0.3 to 0 eV": 0.28, "0 to 0.3 eV": 0.23, "0 to 1.5 eV": 0.24}, "shares_at_the_fermi_level_percent": {"Rh 4d": 72, "Ge 4p": 15, "Ge 4s": 3, "the rest": 10}, "states_at_the_fermi_level_per_eV_per_atom_of_its_element": {"Rh 4d": 0.36, "Ge 4s": 0.028, "Ge 4p": 0.15}}, "structure": {"cell": {"a": 5.86}, "sites": [["Li", "4a", 0, 0, 0], ["Rh", "8c", 0.25, 0.25, 0.25], ["Ge", "4b", 0.5, 0.5, 0.5]], "relaxed_in": "r²SCAN", "starting_structure": "a calculated one from the Materials Project"}, "ground_state": {"method": "r²SCAN", "program": "our DFT code", "energy_above_hull_meV_per_atom": 0, "magnetic_order": "none"}, "notes_on_the_results": {"notes": ["Within 1.5 eV of the Fermi level the density of states, per eV and atom and averaged over about 0.1 eV, is highest (1.55) at −1.40 eV. It stays above half of that from −2.53 to −0.63 eV, which reaches beyond those 1.5 eV. Within 1.5 eV of the Fermi level it is lowest (0.13) at +0.70 eV."]}, "run_times": {"this_property": ["Our DFT code, r²SCAN single point with density of states (4 atoms, 11×11×11 k-mesh, 19×19×19 k-mesh for the density of states): 11 s on 4 vCPUs (AMD EPYC)."]}}